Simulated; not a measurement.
{"formula": "GaAlSb2", "space_group": "R3m", "property": "relaxed structure and formation energy", "method": {"name": "r²SCAN+rVV10", "program": "dft", "known_error": "On compounds with a large volume per atom in our tests, it missed measured formation enthalpies by 0.06 eV per atom and volumes by 1.7% on average."}, "notes": ["A learned potential took the relaxation's first steps, and DFT finished it. No distortion of lower symmetry was looked for, except any that an order of spins or orbitals brings, so the crystal may be unstable against one.", "The values with spin–orbit coupling rest on a further run, with no atom moved. All the others leave it out.", "The hull is built from a list of measured and predicted phases of these elements, in the same method. Most of those were relaxed by a learned potential and then loosely by DFT, which in a few left the potential's cell as it was.", "A label such as Sb1 counts that element's sites, in the structure's order.", "The formation energy is relative to α-Ga, fcc Al and rhombohedral Sb.", "Our list of phases has no other structure of this formula, so none was compared.", "The relaxed crystal is itself among the listed phases, one from the Materials Project.", "Without spin–orbit coupling, a narrow gap in r²SCAN+rVV10 of a compound of Sb, Te, Hg or Tl can be too wide as well as too narrow.", "With spin–orbit coupling a gap in r²SCAN+rVV10 is usually too narrow, so it needn't be nearer the real one than the gap without."], "caution": "Some of these results are doubtful; see the notes after them.", "structure": {"cell": {"a": 4.337, "c": 21.236}, "sites": [["Ga", "3a", 0, 0, 0], ["Al", "3a", 0, 0, 0.4997], ["Sb", "3a", 0, 0, 0.1246], ["Sb", "3a", 0, 0, 0.6253]], "relaxed_in": "r²SCAN+rVV10", "before_relaxation": {"source": "a calculated one from the Materials Project", "space_group": "R3m", "cell": {"a": 4.358, "c": 21.327}, "sites": [["Ga", "3a", 0, 0, 0], ["Al", "3a", 0, 0, 0.4998], ["Sb", "3a", 0, 0, 0.1248], ["Sb", "3a", 0, 0, 0.6253]]}}, "values": {"formation_energy_eV_per_atom": -0.219, "energy_above_hull_meV_per_atom": 3, "cohesive_energy_eV_per_atom": 3.31, "band_gap_eV": 0.7, "gap_is_direct": true, "least_direct_gap_eV": 0.7, "density_g_per_cm3": 4.9, "volume_Å3_per_atom": 28.83, "magnetic_order": "none", "formation_energy_with_spin_orbit_eV_per_atom": -0.218, "band_gap_with_spin_orbit_eV": 0.49, "least_direct_gap_with_spin_orbit_eV": 0.49, "dimensions_of_bonding": 3, "is_polar": true, "nearest_neighbours_Å": {"Ga–Sb": 2.65, "Al–Sb": 2.66}, "neighbours": {"Ga": "4 Sb at 2.65 Å [tetrahedron]", "Al": "4 Sb (3 at 2.66 and 1 at 2.67 Å) [tetrahedron]", "Sb1": "1 Ga at 2.65 Å and 3 Al at 2.66 Å", "Sb2": "3 Ga at 2.65 Å and 1 Al at 2.67 Å"}, "lowest_mixture_of_other_formulas": [{"formula": "AlSb", "space_group": "F-43m", "share_of_atoms": 0.5, "formation_energy_eV_per_atom": -0.238, "structure_is_from": "the Materials Project"}, {"formula": "GaSb", "space_group": "F-43m", "share_of_atoms": 0.5, "formation_energy_eV_per_atom": -0.206, "structure_is_from": "the Materials Project"}], "energy_above_that_mixture_meV_per_atom": 3}, "notes_on_the_results": {"notes": ["With a gap as narrow as this crystal's, r²SCAN+rVV10 can put the wrong valley lowest, as it does in Ge.", "No moments survive from a start with parallel spins.", "The band gap is direct, at Γ."]}, "run_times": {"relaxation_and_ground_state": ["r²SCAN+rVV10 single point, 3 runs (4 atoms): from 5 s (108 k-points) to 17 s (108 k-points, spin-polarised) on 4 vCPUs (AMD EPYC), summing to 30 s.", "r²SCAN+rVV10 relaxation (4 atoms, 196 k-points, 5 steps): 72 s on 4 vCPUs (Intel Xeon).", "r²SCAN+rVV10 single point with band energies, 3 runs (4 atoms, 196 k-points): from 6 s (bands at 8 k-points) to 18 s (bands at 11 k-points) on 4 vCPUs, summing to 36 s.", "r²SCAN+rVV10+SOC single point with band energies (4 atoms, 108 k-points, bands at 9 k-points): 18 s on 4 vCPUs (AMD EPYC).", "r²SCAN+rVV10+SOC single point with band energies (4 atoms, 108 k-points, with a search for the band edges): 27 s on 16 vCPUs (Intel Xeon).", "Together these used 18 vCPU-minutes."]}}